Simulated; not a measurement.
{"formula": "C15H12O2S", "space_group": "P-1", "property": "effective masses", "method": {"name": "r²SCAN+rVV10 without spin–orbit coupling or phonons, as the bare bands' conductivity masses, averaged over each edge's carriers at 300 K", "program": "The DFT code and BoltzTraP2 26.3.1"}, "notes": ["A carrier's mass is the harmonic mean over directions.", "The distance to the next band is the least at one k-point, among the states within 0.1 eV of the edge.", "Coordinates of k are in the reciprocal axes of the conventional cell.", "The remaining notes are on the crystal's structure and ground state.", "In a crystal of molecules, the gap in r²SCAN+rVV10 was typically 35 to 45% narrower than by G₀W₀ in our tests."], "values": {"electron_mass_mₑ": 6.4, "electron_masses_by_direction_mₑ": {"at 21° from [1−10]": 3.8, "at 10° from [11−1]": 7.5, "at 28° from [111]": 14}, "electron_density_of_states_mass_mₑ": 6.0, "effective_density_of_conduction_states_at_300_K_per_cm3": 3.7e+20, "conduction_bottom_at": "zone-boundary point k = (0, 0.5, 0)", "distance_to_the_next_conduction_band_eV": 0.02, "hole_mass_mₑ": 4.6, "hole_masses_by_direction_mₑ": {"at 6° from a": 1.8, "at 8° from the normal to the ac plane": 15, "at 22° from [101]": 24}, "hole_density_of_states_mass_mₑ": 6.7, "effective_density_of_valence_states_at_300_K_per_cm3": 4.4e+20, "valence_top_at": "zone-boundary point k = (0.5, 0, −0.5)", "distance_to_the_next_valence_band_eV": 0.06}, "structure": {"cell": {"a": 7.892, "b": 9.207, "c": 9.581, "alpha": 113.85, "beta": 110.36, "gamma": 93.81}, "sites": [["C", "2i", 0.0024, 0.112, 0.3553], ["C", "2i", 0.0352, 0.7564, 0.5307], ["C", "2i", 0.106, 0.9261, 0.185], ["C", "2i", 0.1122, 0.0448, 0.7182], ["C", "2i", 0.1413, 0.0901, 0.2883], ["C", "2i", 0.1891, 0.7882, 0.4998], ["C", "2i", 0.1935, 0.6665, 0.0618], ["C", "2i", 0.1955, 0.8272, 0.0849], ["C", "2i", 0.2256, 0.3663, 0.2677], ["C", "2i", 0.2662, 0.0794, 0.6895], ["C", "2i", 0.2703, 0.5682, 0.959], ["C", "2i", 0.277, 0.8869, 0.0042], ["C", "2i", 0.3028, 0.9463, 0.5782], ["C", "2i", 0.3493, 0.6278, 0.8772], ["C", "2i", 0.353, 0.7877, 0.9011], ["H", "2i", 0.0543, 0.3657, 0.5329], ["H", "2i", 0.1092, 0.3923, 0.3024], ["H", "2i", 0.1305, 0.6199, 0.1241], ["H", "2i", 0.1765, 0.3009, 0.1319], ["H", "2i", 0.2246, 0.6896, 0.4139], ["H", "2i", 0.2666, 0.4438, 0.9412], ["H", "2i", 0.2737, 1.009, 0.0168], ["H", "2i", 0.333, 0.4773, 0.3192], ["H", "2i", 0.3513, 0.2023, 0.7467], ["H", "2i", 0.4034, 0.5484, 0.7925], ["H", "2i", 0.4097, 0.8339, 0.8348], ["H", "2i", 0.4218, 0.9654, 0.5506], ["O", "2i", 0.0496, 0.1574, 0.8215], ["O", "2i", 0.4122, 0.3336, 0.5398], ["S", "2i", 0.3404, 0.2398, 0.3529]], "relaxed_in": "r²SCAN+rVV10", "starting_structure": "a measured one from the Crystallography Open Database"}, "ground_state": {"method": "r²SCAN+rVV10", "program": "dft", "energy_above_hull_meV_per_atom": 219, "magnetic_order": "none"}, "notes_on_the_results": {"on_the_method": {"known_error": "We have no test on crystals of molecules or on bands as narrow as its electrons' and holes', whose masses depend strongly on the functional, and whose real carriers often hop as small polarons."}}, "run_times": {"this_property": ["r²SCAN+rVV10 single point with band energies, 6 runs (60 atoms, 3×3×3 k-mesh): from 11 s (bands at 1 k-point) to 67 s (bands at 320 k-points) on 16 vCPUs (Intel Xeon), summing to 4.5 min.", "BoltzTraP2, band interpolation and Boltzmann transport (60 atoms, 6 bands, 341 irreducible k-points): 5 s on 4 vCPUs (Intel Xeon).", "Together these used 72 vCPU-minutes."]}}